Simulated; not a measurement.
{"material": "I4₁/amd WB(001) on Fm-3m TbAs(100)", "family": "joints between two conductors", "design": {"substrate": "TbAs", "film": "WB", "fit": 1}, "method": "One abrupt interface between two stoichiometric slabs in vacuum, at 0 K, with the film strained to the substrate. Indices are on the axes of each space group's standard setting. Each crystal was relaxed beforehand in r²SCAN+rVV10 in VASP. The learned potential PET-MAD ranked its faces and endings, and with D3 chose the arrangement, and but for magnetic metals and some other magnets set the film's thinning and inner displacements and each slab's far face, which DFT holds as they are. r²SCAN+rVV10 in our DFT code (PAW, 480 eV, dipole correction) relaxed up to 6 Å on each side of the interface, and the same atoms of each slab alone, for up to three pairs of endings. The values are those of the pair with the highest work of separation less the cost of its two cuts, which is the potential's less what the bare slabs gain in DFT.", "check_against_measurements": {"summary": "The works were compared with published values for 30 pairs. The 6 pairs of solid elements, whose values rest on estimated surface energies, were 0.27 J/m² off (root mean square), but the 24 of a metal on a carbide, nitride or boride, mostly measured as liquid drops and then raised by 28% (the median by which the solid metals' calculated surface energies exceed their liquids' measured surface tensions), were 1.3 J/m² too high on average, and their differences hardly beat predicting none (1.15 against 1.26 J/m²). The work functions of 41 faces, nearly all of elements, were 0.31 eV off, and 0.11 eV too low on average. Works between other compounds, and the distance, are unchecked. About a fifth of the library was added after this comparison: most of its magnets, ordered alloys and semimetals, every crystal of over 24 atoms, and those with Pr, Nd or a noble gas.", "properties": {"work of separation": {"bar": "missed, with an error in a change of 1.18 J/m², against a bar of 0.45 and 1.44 for predicting no change", "least_change_taken_as_resolved": "1.45 J/m²"}, "contact potential": {"bar": "missed, with an error in a change of 0.41 eV, against a bar of 0.30 and 0.82 for predicting no change", "least_change_taken_as_resolved": "0.45 eV"}}}, "known_limit": "Where our DFT code holds a lanthanide's 4f shell in the core, it uses pslibrary's PAW files with an added f projector. That projector was set by agreement with VASP, so a repeat in VASP isn't wholly independent.", "warnings": ["The 4f electrons of Tb are held in the core, as for a trivalent atom, by pslibrary's PAW files with an added f projector that was set by agreement with VASP.", "Nothing tests how far the two crystals would react in time, or whether this interface could be grown. Other faces, endings or oxygen contents can give very different values."], "caution": "Some of these results are doubtful; see the notes after them.", "substrate": {"formula": "TbAs", "space_group": "Fm-3m", "lattice_lengths_A": [5.824, 5.824, 5.824], "face": "(100)", "cells_in_the_ending": 1, "outer_planes_before_relaxing": "TbAs, TbAs at 2.9 Å", "on_the_relaxed_bare_face": "each element's outermost atom lies at a depth of 0.0 Å for As and 0.1 Å for Tb", "bare_work_function_eV": 3.99}, "film": {"formula": "WB", "space_group": "I4_1/amd", "lattice_lengths_A": [3.123, 3.123, 16.836], "face": "(001)", "cells_in_the_ending": 1, "outer_planes_before_relaxing": "B, W at 0.7 Å, W at 2.5 Å", "on_the_relaxed_bare_face": "each element's outermost atom lies at a depth of 0.0 Å for B and 0.5 Å for W", "note": "The lattice lengths are the unstrained crystal's, and the bare levels the strained film's.", "bare_work_function_eV": 4.68}, "fit": "9 cells of WB(001) on 5 of TbAs(100), with [100] along [01-3], in 84.8 Å² and 148 atoms; the film is strained by −1.7% and −1.7% in the plane and +1.6% along its normal", "values": {"work_of_separation_J_per_m2": 1.84, "shortest_distance_across_A": 2.18, "contact_potential_eV": 0.69}, "standard_errors": {}, "definitions": {"work_of_separation_J_per_m2": "The energy to part the interface into two relaxed slabs, with the film still strained.", "shortest_distance_across_A": "The shortest distance between an atom of the substrate and one of the film.", "contact_potential_eV": "The film's work function less the substrate's, on the bare faces that join."}, "search": ["the learned potential PET-MAD, with D3's dispersion, relaxed 32 placings, and has a work of separation of 1.80 J/m² for this one", "TbAs ends, before relaxing and in one cell of its face, in TbAs, TbAs at 2.9 Å", "WB ends, before relaxing and in one cell of its face, in B, W at 0.7 Å, W at 2.5 Å", "the potential has no spin, and was given Y in place of Tb"], "other_endings": [], "bonding": "shortest distance across 2.18 Å (B–As, the film's atom first); contacts within 1.17 times their covalent radii and 0.7 Å of both atoms' shortest: B–As 4.7 per nm² at 2.18–2.32 Å, B–Tb 8.3 per nm² at 2.47–2.87 Å, W–As 4.7 per nm² at 2.64–2.91 Å, W–Tb 7.1 per nm² at 3.01–3.47 Å", "structure": {"cell_A": [[4.118, 8.236, 0.0], [-8.236, 4.118, 0.0], [0.0, 0.0, 35.84]], "symbols": "Tb As Tb As Tb As Tb As Tb As Tb As Tb As Tb As Tb As Tb As Tb As Tb As Tb As Tb As Tb As Tb As Tb As Tb As Tb As Tb As B W W B B W W B B W W B B W W B B W W B B W W B B W W B B W W B B W W B B W W B B W W B B W W B B W W B B W W B B W W B B W W B B W W B B W W B B W W B B W W B B W W B B W W B B W W B B W W B B W W B B W W B B W W B", "substrate_atoms": 40, "positions_from_the_learned_potential_A": [[-2.06, 6.18, 6.88], [-4.12, 4.12, 6.74], [-4.12, 4.12, 9.67], [-2.06, 6.18, 9.7], [-2.05, 6.16, 12.6], [-4.09, 8.22, 12.54], [-4.12, 4.1, 15.4], [-2.02, 6.13, 15.52], [-2.06, 10.3, 6.88], [-4.12, 8.24, 6.74], [-4.12, 8.24, 9.67], [-2.06, 10.3, 9.7], [-2.05, 10.29, 12.6], [-8.21, 4.14, 12.57], [-4.14, 8.19, 15.4], [-2.11, 10.22, 15.74], [-6.18, 6.18, 6.88], [-0.0, 0.0, 6.74], [-0.0, 0.0, 9.67], [-6.18, 6.18, 9.7], [-6.18, 6.19, 12.59], [0.01, 4.11, 12.54], [-4.11, 12.32, 15.44], [-6.18, 6.3, 15.71], [2.06, 6.18, 6.88], [-0.0, 4.12, 6.74], [-0.0, 4.12, 9.67], [2.06, 6.18, 9.7], [2.08, 6.19, 12.54], [-0.01, 8.25, 12.56], [0.03, 4.25, 15.39], [2.16, 6.17, 15.28], [-2.06, 2.06, 6.88], [-0.0, 8.24, 6.74], [-0.0, 8.24, 9.67], [-2.06, 2.06, 9.7], [-2.07, 2.08, 12.6], [-4.15, 4.12, 12.55], [0.16, 8.23, 15.42], [-2.06, 2.11, 15.5], [-3.89, 4.11, 29.1], [-5.95, 3.43, 28.61], [-3.89, 4.12, 26.76], [-3.2, 2.06, 26.11], [-4.57, 2.74, 25.02], [-2.51, 10.29, 24.31], [-4.57, 2.74, 22.51], [-2.51, 3.43, 21.79], [-3.2, 2.05, 20.74], [-1.13, 9.61, 20.05], [-3.13, 2.07, 18.08], [-1.08, 9.57, 17.63], [-2.52, 6.86, 29.1], [-4.58, 6.17, 28.61], [-2.51, 6.86, 26.76], [-1.83, 4.8, 26.11], [-3.2, 5.49, 25.02], [-5.26, 4.8, 24.31], [-3.2, 5.49, 22.51], [-1.15, 6.17, 21.78], [-1.82, 4.81, 20.74], [-3.88, 4.12, 20.04], [-1.85, 4.88, 18.06], [-3.9, 4.12, 17.8], [-1.14, 9.6, 29.1], [-3.2, 8.92, 28.61], [-1.14, 9.61, 26.76], [-0.46, 7.55, 26.11], [-1.83, 8.23, 25.02], [-3.89, 7.55, 24.31], [-1.83, 8.23, 22.51], [0.23, 8.92, 21.8], [-0.46, 7.53, 20.75], [-2.53, 6.85, 20.02], [-0.45, 7.55, 18.29], [-2.54, 6.91, 17.52], [-1.14, 2.74, 29.1], [-3.2, 2.05, 28.61], [-1.14, 2.74, 26.76], [-0.46, 0.68, 26.11], [-1.83, 1.37, 25.02], [0.23, 8.92, 24.31], [-1.83, 1.38, 22.51], [0.23, 2.06, 21.78], [-0.46, 0.69, 20.76], [1.59, 8.21, 20.07], [-0.46, 0.67, 18.32], [1.61, 8.23, 17.78], [0.23, 5.49, 29.1], [-1.83, 4.8, 28.61], [0.23, 5.49, 26.76], [0.92, 3.43, 26.11], [-0.46, 4.12, 25.02], [-2.51, 3.43, 24.31], [-0.46, 4.11, 22.51], [1.6, 4.79, 21.82], [0.92, 3.43, 20.75], [-1.14, 2.76, 20.03], [0.92, 3.36, 18.14], [-1.12, 2.74, 17.54], [1.6, 8.23, 29.1], [-0.46, 7.55, 28.61], [1.6, 8.23, 26.76], [2.29, 6.17, 26.11], [0.92, 6.86, 25.02], [-1.14, 6.17, 24.31], [0.91, 6.86, 22.53], [2.97, 7.55, 21.83], [2.29, 6.17, 20.81], [0.25, 5.47, 20.06], [2.27, 6.16, 17.91], [0.22, 5.48, 17.8], [-6.63, 5.49, 29.1], [-0.46, 0.68, 28.61], [-6.63, 5.49, 26.76], [-5.95, 3.43, 26.11], [-7.32, 4.12, 25.02], [2.98, 7.55, 24.31], [-7.31, 4.12, 22.52], [-5.26, 4.8, 21.79], [-5.95, 3.43, 20.74], [-3.91, 10.97, 20.09], [-5.94, 3.37, 18.16], [-3.9, 10.99, 17.82], [-5.26, 8.23, 29.1], [0.92, 3.43, 28.61], [-5.26, 8.23, 26.76], [-4.58, 6.17, 26.11], [-5.95, 6.86, 25.02], [0.23, 2.06, 24.31], [-5.94, 6.85, 22.52], [-3.89, 7.54, 21.79], [-4.57, 6.18, 20.74], [-6.62, 5.49, 20.05], [-4.64, 6.16, 18.11], [-6.69, 5.4, 17.63], [-3.89, 10.98, 29.1], [2.29, 6.17, 28.61], [-3.89, 10.98, 26.76], [-3.2, 8.92, 26.11], [-4.57, 9.61, 25.02], [1.6, 4.8, 24.31], [-4.57, 9.6, 22.54], [-2.51, 10.29, 21.8], [-3.2, 8.91, 20.75], [-5.25, 8.25, 20.06], [-3.15, 8.94, 18.15], [-5.25, 8.23, 17.82]], "relaxed_positions_A": [[-2.06, 6.18, 6.88], [-4.12, 4.12, 6.74], [-4.12, 4.12, 9.67], [-2.06, 6.18, 9.7], [-2.06, 6.18, 12.59], [-4.1, 8.23, 12.56], [-4.1, 4.11, 15.43], [-2.04, 6.15, 15.54], [-2.06, 10.3, 6.88], [-4.12, 8.24, 6.74], [-4.12, 8.24, 9.67], [-2.06, 10.3, 9.7], [-2.04, 10.29, 12.59], [-8.22, 4.13, 12.58], [-4.16, 8.2, 15.42], [-2.06, 10.24, 15.7], [-6.18, 6.18, 6.88], [-0.0, 0.0, 6.74], [-0.0, 0.0, 9.67], [-6.18, 6.18, 9.7], [-6.18, 6.17, 12.58], [0.0, 4.12, 12.54], [-4.07, 12.28, 15.46], [-6.19, 6.27, 15.68], [2.06, 6.18, 6.88], [-0.0, 4.12, 6.74], [-0.0, 4.12, 9.67], [2.06, 6.18, 9.7], [2.08, 6.18, 12.55], [0.0, 8.25, 12.57], [-0.01, 4.24, 15.39], [2.13, 6.17, 15.34], [-2.06, 2.06, 6.88], [-0.0, 8.24, 6.74], [-0.0, 8.24, 9.67], [-2.06, 2.06, 9.7], [-2.05, 2.07, 12.6], [-4.14, 4.12, 12.56], [0.15, 8.25, 15.45], [-2.04, 2.1, 15.54], [-3.9, 4.11, 29.13], [-5.95, 3.42, 28.63], [-3.89, 4.11, 26.79], [-3.21, 2.05, 26.13], [-4.58, 2.74, 25.05], [-2.52, 10.29, 24.33], [-4.58, 2.74, 22.55], [-2.52, 3.43, 21.82], [-3.2, 2.05, 20.76], [-1.14, 9.62, 20.06], [-3.15, 2.06, 18.13], [-1.09, 9.57, 17.65], [-2.52, 6.86, 29.13], [-4.58, 6.17, 28.63], [-2.52, 6.86, 26.79], [-1.84, 4.8, 26.13], [-3.21, 5.49, 25.05], [-5.27, 4.8, 24.33], [-3.21, 5.49, 22.54], [-1.15, 6.17, 21.8], [-1.83, 4.8, 20.75], [-3.89, 4.11, 20.1], [-1.84, 4.86, 18.14], [-3.9, 4.12, 17.89], [-1.15, 9.6, 29.13], [-3.21, 8.92, 28.63], [-1.15, 9.6, 26.79], [-0.46, 7.55, 26.13], [-1.84, 8.23, 25.05], [-3.89, 7.54, 24.33], [-1.83, 8.23, 22.52], [0.22, 8.92, 21.82], [-0.47, 7.53, 20.75], [-2.55, 6.85, 20.05], [-0.47, 7.55, 18.31], [-2.54, 6.9, 17.56], [-1.15, 2.74, 29.13], [-3.21, 2.05, 28.63], [-1.15, 2.74, 26.79], [-0.46, 0.68, 26.13], [-1.84, 1.37, 25.05], [0.22, 8.92, 24.33], [-1.83, 1.38, 22.54], [0.22, 2.06, 21.8], [-0.47, 0.68, 20.76], [1.59, 8.22, 20.11], [-0.47, 0.68, 18.33], [1.6, 8.24, 17.84], [0.22, 5.48, 29.13], [-1.84, 4.8, 28.63], [0.22, 5.49, 26.79], [0.91, 3.43, 26.13], [-0.46, 4.11, 25.05], [-2.52, 3.43, 24.33], [-0.47, 4.11, 22.53], [1.6, 4.8, 21.84], [0.91, 3.43, 20.76], [-1.15, 2.76, 20.05], [0.91, 3.38, 18.17], [-1.12, 2.74, 17.57], [1.6, 8.23, 29.13], [-0.46, 7.54, 28.63], [1.6, 8.23, 26.79], [2.28, 6.17, 26.13], [0.91, 6.86, 25.05], [-1.15, 6.17, 24.33], [0.89, 6.85, 22.56], [2.96, 7.54, 21.85], [2.28, 6.17, 20.8], [0.24, 5.47, 20.09], [2.27, 6.18, 17.97], [0.2, 5.5, 17.81], [-6.64, 5.48, 29.13], [-0.46, 0.68, 28.63], [-6.64, 5.49, 26.79], [-5.95, 3.43, 26.13], [-7.33, 4.11, 25.05], [2.97, 7.54, 24.33], [-7.32, 4.13, 22.53], [-5.26, 4.8, 21.82], [-5.96, 3.43, 20.76], [-3.91, 10.97, 20.12], [-5.96, 3.38, 18.19], [-3.91, 10.99, 17.88], [-5.27, 8.23, 29.13], [0.91, 3.42, 28.63], [-5.27, 8.23, 26.79], [-4.58, 6.17, 26.13], [-5.95, 6.86, 25.05], [0.22, 2.05, 24.33], [-5.96, 6.85, 22.55], [-3.9, 7.55, 21.82], [-4.58, 6.18, 20.76], [-6.63, 5.49, 20.05], [-4.63, 6.17, 18.19], [-6.69, 5.41, 17.62], [-3.9, 10.97, 29.13], [2.28, 6.17, 28.63], [-3.89, 10.98, 26.79], [-3.21, 8.92, 26.13], [-4.58, 9.6, 25.05], [1.6, 4.8, 24.33], [-4.57, 9.6, 22.57], [-2.52, 10.29, 21.82], [-3.2, 8.92, 20.76], [-5.26, 8.25, 20.11], [-3.17, 8.93, 18.2], [-5.26, 8.23, 17.87]], "largest_force_eV_per_A": 0.079}, "notes_on_the_results": {"warnings": ["TbAs has few states at its Fermi level, which its faces, strain or doping can therefore move, and it's calculated without spin–orbit coupling."]}, "run_times": ["structure search with the learned potential PET-MAD and D3 (148 atoms): 186 s on 16 vCPUs (AMD EPYC).", "r²SCAN+rVV10 relaxation of a slab in our DFT code, 3 runs (40 to 148 atoms): 33 to 334 s each on 16 vCPUs (AMD EPYC, Intel Xeon).", "r²SCAN+rVV10 single point of a slab in our DFT code (148 atoms): 296 s on 60 vCPUs (Intel Xeon).", "r²SCAN+rVV10 single point of a slab in our DFT code, 2 runs (40 to 108 atoms): 51 to 143 s each on 16 vCPUs (AMD EPYC, Intel Xeon)."]}